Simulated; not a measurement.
{"formula": "Cr2NiPt5", "space_group": "Pbam", "property": "magnetocrystalline anisotropy and orbital moments", "method": {"name": "r²SCAN with spin–orbit coupling, by second variation with a local stand-in for r²SCAN's exchange–correlation kernel in the spins' response", "program": "dft", "known_error": "On 20 ferromagnetic metals in our tests, given their measured structures and orders, it had the measured easy direction for 15 and the anisotropy constant within a factor of two for 10, but another order can reverse its sign."}, "notes": ["In the calculated order, spins are opposed in all of the Cr–Ni pairs at 2.78 Å and in none of the Cr–Cr pairs at 3.78 Å. The real crystal's pattern can be another.", "Orbital moments are means over a site's atoms, within atomic spheres, in second variation, and positive where parallel to the atom's spin.", "The anisotropy field is 2K/M, the magnetic hardness is √(K/μ₀M²), and the bound on the energy product is for a coercivity as large as that field.", "With so heavy an element, second variation can be a third off a self-consistent result.", "The finest k-mesh has 5,832 points, with 131 empty bands and a smearing of 0.1 eV.", "The anisotropy is for 0 K, and includes the dipolar energy. We haven't tested the orbital moments against measurements.", "An element's sites are numbered as they come in the structure.", "The remaining notes are on the crystal's structure and ground state.", "r²SCAN puts the magnetic metals Cr, Fe and Co too low in energy beside many of their compounds, so one that has been made can seem unstable, most of all where that element is among its competing phases.", "r²SCAN can give a metal moments that are too large, or that the real one lacks, and can choose the wrong order."], "caution": "Some of these results are doubtful; see the notes after them.", "values": {"anisotropy_constant_MJ_per_m3": 1.98, "anisotropy_energy_meV_per_magnetic_atom": 0.47, "easy_axis": "c", "hard_axis": "b", "direction_is_clear_of_the_k_point_error": true, "anisotropy_field_T": 11, "magnetic_hardness_parameter": 3.36, "bound_on_the_energy_product_kJ_per_m3": 44, "spin_magnetisation_T": 0.47, "orbital_moments_μB": {"spins along c": {"Cr": 0.104, "Ni": 0.014, "Pt1": 0.072, "Pt2": 0.085, "Pt3": 0.068}, "spins along a": {"Cr": 0.106, "Ni": 0.016, "Pt1": 0.067, "Pt2": 0.079, "Pt3": 0.074}}}, "structure": {"cell": {"a": 5.443, "b": 10.837, "c": 3.884}, "sites": [["Cr", "4g", 0.2369, 0.3724, 0], ["Ni", "2b", 0, 0, 0.5], ["Pt", "2d", 0, 0.5, 0.5], ["Pt", "4g", 0.2325, 0.1174, 0], ["Pt", "4h", 0.0204, 0.7572, 0.5]], "relaxed_in": "r²SCAN", "starting_structure": "a guess, made by putting other elements into another crystal's structure, and relaxing or resizing it with learned potentials"}, "ground_state": {"method": "r²SCAN", "program": "dft", "energy_above_hull_meV_per_atom": 28, "magnetic_order": "ferrimagnetic"}, "notes_on_the_results": {"notes": ["Spin–orbit coupling is added to the collinear state by second variation. In r²SCAN the spin moments within atomic spheres are Cr 3.04, Ni −1.00, Pt1 −0.15, Pt2 −0.17, Pt3 −0.15 μB. The magnetic atoms are taken to be those of Cr and Ni.", "The easiest direction is c. Spins along a cost 0.47 meV per magnetic atom more, and along b, the hardest, 1.55. The barrier between the first two is K = 1.98 MJ/m³, to within about 0.46 from the k-points and their smearing.", "In meV per magnetic atom, the energy along a less that along c is made of +0.48 from spin–orbit coupling in second variation and +0.00 from the dipolar fields of every atom's moment (without a sample's shape). Half the change in each element's spin–orbit energy is Cr +0.02, Ni −0.03, Pt +0.31. That splits what two elements cause together equally between them, and would add up to the first part if second order were exact. Here the shares add up to +0.31, which is far from it, so they are at best a rough guide to which element causes the anisotropy."]}, "run_times": {"this_property": ["r²SCAN single point with force-theorem magnetic anisotropy, 3 runs (16 atoms, 216 k-points, spin-polarised): from 2.9 min to 49 min (5,832-point k-mesh for the non-self-consistent bands) on 16 vCPUs (Intel Xeon), summing to 61 min.", "pymatgen, Ewald sums of magnetic dipoles: 1 s on 4 vCPUs (AMD EPYC).", "Together these used 16 vCPU-hours."]}}